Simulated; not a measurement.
{"material": "amorphous SiO₂/largely crystalline HfO₂ with an oxide layer of 75% Zr and 25% Ca", "family": "dipole layers between amorphous silica and largely crystalline hafnia", "design": {"dopant": "Zr", "codopant": "Ca", "share": 25}, "added_cations_1e14_per_cm2": {"Ca": 1.81, "Zr": 5.44}, "method": "Learned potentials made this structure. NEP89 quenched the two films, and PET-MAD relaxed them, and then, with every mass set to 25 u, melted the middle of the stack at 5000 K, held it at 3200 K for 4.5 ps, cooled it to 1400 K in 9 ps and then to 100 K, and relaxed it. r²SCAN at 500 eV (PAW, Γ point, dipole correction) then relaxed it for up to 12 steps, towards 0.12 eV/Å. Atoms tagged 0 stayed where the potentials put them, and those tagged 2 moved as one body. The undoped stacks' and crystalline oxides' values were calculated beforehand in the DFT code, with the same PAW files. A threshold shift is the vacuum step of a blank, which is the same stack with a layer of HfO₂, less this stack's.", "check_against_measurements": "This method missed its check: for six elements, differences between mean shifts were 0.32 V off, where 0.25 was allowed and predicting no change gives 0.44. That supports a large change's direction, and not its size. The other quantities are unchecked. No measured shift was compared for Ca. No measured shift was compared for Zr.", "limits": "There is no silicon channel, gate metal or fixed charge, and the layer was put at the interface by hand. The potentials have no explicit long-range electrostatics. PET-MAD's energies favour large dipoles more than r²SCAN's do, so it probably exaggerates differences between layers. The slab's free faces can set its gap. The melt's height is fixed by an assumed volume for each oxide, which the added thickness mostly repeats.", "note": "This is one small glass. Its step scatters from glass to glass by 0.6 to 1.2 V, depending on the layer, so only the mean of many is a prediction. A state's shares are as the DFT code divides it among the atoms, and another division would give other shares.", "zero_of_the_shifts": "The blank only adds HfO₂ to HfO₂, which should shift nothing, yet its vacuum step lies 0.26 ± 0.05 V from that of the stack with no layer, for an unknown cause. So the zero of these shifts is unsure by about that much, and those from the blank were mostly more negative than the measured ones.", "threshold_shift_of_all_cells_V": {"mean": -0.308, "standard_error": 0.065, "cells": 126, "mean_from_the_stack_with_no_layer": -0.053}, "r2SCAN": {"vacuum_step_hafnia_less_silica_eV": -2.094, "slab_gap_eV": 3.389, "highest_filled_state_shares": {"O": 0.94, "Si": 0.04, "Hf": 0.0, "Zr": 0.0, "Ca": 0.02}, "lowest_empty_state_shares": {"O": 0.34, "Si": 0.01, "Hf": 0.14, "Zr": 0.51, "Ca": 0.0}, "threshold_shift_V": 1.087, "largest_force_left_eV_per_angstrom": 0.593, "dopants": {"Ca": {"effective_coordination_number": 5.03, "oxygen_bond_angstrom": 2.404, "share_of_its_oxygens_on_Si": 0.64, "share_of_its_oxygens_on_Hf": 0.55}, "Zr": {"effective_coordination_number": 4.96, "oxygen_bond_angstrom": 2.07, "share_of_its_oxygens_on_Si": 0.33, "share_of_its_oxygens_on_Hf": 0.63}}, "Si_O_Si_bridges": 41, "oxygens_on_one_Si": 14, "O_O_bonds": 0}, "structure_from_the_learned_potentials": {"cell_angstrom": [10.5, 10.5, 29.0], "elements": "O Si O Si O O O O O O Si O Si O O O O Si O Si O O O Si O O Si O O O O Si Si Si O O Si O Si O O O O O O O Si Si Si O Si O Si Si O Si O O O O Si O Si Si O O O O O O Si O O Hf O O Hf Hf Hf Hf O Hf O O Hf O Hf Hf Hf Hf O Hf O O O Hf O O Hf Hf O O O O O O O O O O O Hf Hf O O O O O Hf O Hf Hf O Hf Hf O O O Hf O O O O O O O Hf O O O O O O O O Zr O O Ca O O O O Zr Zr O Zr Zr Zr O Ca O O O O O", "tags": "0111001110100100101001000110011000001110001100011101000001111011111110112112122221121222211112211221122221221212112122212112111222211211111212111111111111111111111111", "positions_angstrom": [[3.092, 1.121, 7.64], [10.228, 8.296, 11.971], [5.384, 5.848, 9.716], [6.18, 9.225, 10.956], [2.183, 6.984, 5.849], [3.866, 6.94, 7.889], [1.638, 2.324, 9.482], [10.46, 7.635, 10.494], [3.384, 1.457, 11.286], [9.058, 6.115, 8.558], [3.351, 10.349, 10.851], [5.565, 9.463, 7.482], [1.804, 0.98, 8.605], [0.477, 5.166, 10.175], [3.583, 2.873, 5.826], [0.832, 9.074, 6.487], [9.265, 1.328, 10.058], [8.568, 6.41, 7.048], [2.208, 10.281, 9.681], [7.041, 9.083, 8.043], [3.903, 4.361, 8.123], [2.939, 9.588, 17.807], [1.005, 6.893, 8.16], [4.42, 4.039, 6.609], [9.868, 6.897, 6.158], [3.188, 4.694, 14.747], [4.808, 0.791, 15.296], [9.535, 0.22, 5.479], [8.294, 2.97, 8.108], [1.448, 5.826, 12.611], [4.857, 10.035, 10.399], [8.001, 0.454, 6.012], [0.483, 0.132, 6.214], [3.167, 1.306, 6.035], [6.786, 10.088, 5.274], [8.024, 4.979, 6.425], [1.771, 5.216, 11.159], [7.292, 5.691, 11.396], [7.91, 4.342, 12.055], [7.524, 7.674, 7.29], [7.779, 2.079, 5.833], [0.487, 0.898, 7.661], [7.102, 8.957, 9.644], [8.916, 4.978, 13.248], [7.997, 10.326, 7.541], [5.934, 3.531, 6.815], [3.774, 6.914, 6.245], [8.147, 2.506, 9.692], [1.981, 2.29, 11.054], [0.904, 8.274, 13.123], [7.532, 3.424, 6.757], [4.86, 5.411, 12.331], [3.947, 5.738, 8.996], [5.308, 9.598, 5.885], [4.627, 8.132, 5.533], [0.841, 7.464, 6.636], [4.285, 0.281, 5.467], [6.66, 2.109, 10.028], [6.84, 10.112, 12.12], [0.81, 1.533, 11.843], [9.814, 0.943, 11.527], [4.343, 5.45, 5.781], [10.451, 6.465, 9.348], [5.777, 6.196, 11.241], [8.648, 3.628, 10.823], [6.861, 6.472, 14.031], [8.919, 7.579, 12.607], [2.89, 5.917, 10.21], [9.893, 9.84, 11.682], [1.712, 0.873, 5.402], [8.454, 6.517, 13.719], [8.904, 1.464, 12.756], [3.672, 3.143, 21.719], [2.27, 3.143, 15.859], [9.25, 6.703, 15.133], [8.872, 8.389, 23.674], [1.228, 8.413, 17.765], [10.169, 3.138, 23.302], [2.258, 8.391, 22.201], [4.921, 3.139, 23.304], [6.393, 10.139, 21.912], [6.516, 1.116, 18.409], [2.189, 6.557, 18.087], [8.922, 6.638, 21.716], [9.173, 10.095, 19.65], [8.872, 1.391, 23.674], [10.169, 6.638, 23.302], [10.17, 10.138, 23.303], [7.506, 1.389, 22.198], [5.026, 5.666, 14.27], [7.705, 6.521, 17.847], [3.416, 3.129, 19.588], [2.331, 4.877, 20.075], [8.921, 10.137, 21.716], [3.623, 8.392, 23.677], [6.274, 5.145, 17.972], [8.079, 10.341, 17.929], [3.623, 4.895, 23.678], [2.257, 4.892, 22.202], [3.57, 6.484, 19.533], [1.656, 7.881, 15.677], [0.813, 4.889, 23.724], [3.623, 1.392, 23.676], [8.873, 4.89, 23.675], [1.144, 6.641, 21.913], [10.106, 4.878, 19.68], [8.923, 3.139, 21.716], [6.066, 8.388, 23.722], [7.144, 3.092, 18.1], [6.394, 3.138, 21.913], [2.376, 3.479, 17.82], [4.92, 10.138, 23.303], [9.856, 1.194, 16.865], [7.987, 8.378, 20.063], [6.065, 1.388, 23.725], [8.398, 1.561, 15.562], [1.144, 3.139, 21.915], [1.144, 10.141, 21.914], [7.507, 4.889, 22.198], [9.992, 1.383, 18.971], [2.256, 1.39, 22.202], [8.856, 6.611, 19.524], [10.316, 9.622, 16.879], [7.506, 8.389, 22.199], [3.588, 10.279, 19.612], [5.861, 1.025, 14.119], [7.69, 1.384, 20.097], [3.672, 10.14, 21.718], [4.92, 6.638, 23.302], [6.393, 6.638, 21.911], [3.672, 6.642, 21.718], [4.76, 4.681, 19.255], [5.914, 4.797, 16.03], [0.815, 8.389, 23.726], [3.643, 7.177, 14.204], [2.387, 1.38, 20.083], [8.851, 3.185, 19.396], [10.17, 6.874, 17.842], [7.599, 4.961, 19.943], [0.815, 1.388, 23.726], [2.872, 8.364, 20.083], [6.065, 4.888, 23.724], [4.932, 6.978, 18.072], [4.04, 9.83, 15.214], [0.913, 1.739, 15.797], [1.655, 6.117, 14.567], [3.067, 9.584, 12.229], [5.432, 9.728, 18.916], [7.887, 3.704, 15.11], [0.19, 8.876, 19.454], [9.792, 3.442, 17.57], [6.639, 8.399, 16.278], [3.787, 2.002, 15.368], [7.794, 0.304, 13.896], [8.641, 8.193, 16.397], [5.598, 0.556, 16.687], [2.635, 8.887, 14.02], [0.755, 4.985, 18.042], [5.014, 8.861, 17.138], [6.871, 3.512, 12.985], [5.661, 1.879, 11.866], [2.307, 3.746, 11.577], [4.752, 1.658, 19.247], [0.924, 4.805, 15.911], [8.636, 9.324, 14.777], [5.674, 7.79, 11.512]]}, "structure_after_r2SCAN": {"cell_angstrom": [10.5, 10.5, 29.0], "elements": "O Si O Si O O O O O O Si O Si O O O O Si O Si O O O Si O O Si O O O O Si Si Si O O Si O Si O O O O O O O Si Si Si O Si O Si Si O Si O O O O Si O Si Si O O O O O O Si O O Hf O O Hf Hf Hf Hf O Hf O O Hf O Hf Hf Hf Hf O Hf O O O Hf O O Hf Hf O O O O O O O O O O O Hf Hf O O O O O Hf O Hf Hf O Hf Hf O O O Hf O O O O O O O Hf O O O O O O O O Zr O O Ca O O O O Zr Zr O Zr Zr Zr O Ca O O O O O", "tags": "0111001110100100101001000110011000001110001100011101000001111011111110112112122221121222211112211221122221221212112122212112111222211211111212111111111111111111111111", "positions_angstrom": [[3.092, 1.121, 7.64], [10.003, 8.298, 11.82], [5.36, 5.797, 9.756], [6.127, 9.213, 10.936], [2.183, 6.984, 5.849], [3.866, 6.94, 7.889], [1.633, 2.349, 9.438], [10.376, 7.542, 10.453], [3.354, 1.401, 11.197], [9.058, 6.115, 8.558], [3.293, 10.29, 10.773], [5.565, 9.463, 7.482], [1.804, 0.98, 8.605], [0.527, 5.088, 10.065], [3.583, 2.873, 5.826], [0.832, 9.074, 6.487], [9.2, 1.35, 10.004], [8.568, 6.41, 7.048], [2.144, 10.251, 9.616], [7.041, 9.083, 8.043], [3.903, 4.361, 8.123], [2.402, 9.919, 17.436], [1.005, 6.893, 8.16], [4.42, 4.039, 6.609], [9.868, 6.897, 6.158], [2.785, 5.078, 14.666], [4.352, 1.156, 14.857], [9.535, 0.22, 5.479], [8.294, 2.97, 8.108], [1.34, 5.809, 12.498], [4.752, 9.862, 10.32], [8.001, 0.454, 6.012], [0.483, 0.132, 6.214], [3.167, 1.306, 6.035], [6.786, 10.088, 5.274], [8.024, 4.979, 6.425], [1.771, 5.189, 11.096], [7.195, 5.529, 11.412], [8.033, 4.302, 12.078], [7.524, 7.674, 7.29], [7.779, 2.079, 5.833], [0.487, 0.898, 7.661], [7.081, 8.94, 9.642], [8.896, 5.18, 13.228], [7.997, 10.326, 7.541], [5.934, 3.531, 6.815], [3.774, 6.914, 6.245], [8.158, 2.6, 9.713], [1.978, 2.28, 10.997], [0.566, 8.154, 13.063], [7.532, 3.424, 6.757], [4.762, 5.362, 12.348], [3.947, 5.738, 8.996], [5.308, 9.598, 5.885], [4.627, 8.132, 5.533], [0.841, 7.464, 6.636], [4.285, 0.281, 5.467], [6.654, 2.386, 10.157], [6.78, 10.174, 12.03], [0.803, 1.548, 11.785], [9.813, 0.938, 11.432], [4.343, 5.45, 5.781], [10.457, 6.408, 9.308], [5.735, 6.168, 11.281], [8.819, 3.68, 10.824], [6.651, 6.459, 13.921], [8.577, 7.727, 12.353], [2.893, 5.944, 10.204], [9.949, 9.845, 11.461], [1.712, 0.873, 5.402], [8.204, 6.688, 13.534], [8.99, 1.464, 12.694], [3.028, 3.431, 21.306], [1.786, 3.42, 15.512], [8.956, 7.142, 14.906], [8.228, 8.677, 23.26], [0.765, 8.6, 17.586], [9.525, 3.426, 22.888], [1.614, 8.679, 21.787], [4.277, 3.427, 22.89], [5.748, 10.427, 21.498], [5.982, 1.452, 17.973], [1.772, 6.744, 17.658], [8.277, 6.926, 21.302], [8.555, 10.299, 19.236], [8.228, 1.679, 23.26], [9.525, 6.926, 22.888], [9.526, 10.426, 22.889], [6.862, 1.676, 21.784], [4.657, 5.989, 14.254], [7.28, 6.901, 17.536], [2.879, 3.419, 19.199], [1.716, 5.152, 19.658], [8.277, 10.425, 21.303], [2.979, 8.679, 23.264], [5.8, 5.572, 17.826], [7.468, 10.55, 17.547], [2.978, 5.183, 23.264], [1.612, 5.18, 21.788], [3.038, 6.755, 19.155], [1.205, 8.21, 15.535], [0.169, 5.177, 23.31], [2.978, 1.68, 23.263], [8.228, 5.178, 23.261], [0.5, 6.928, 21.499], [9.514, 5.152, 19.334], [8.278, 3.427, 21.302], [5.422, 8.676, 23.308], [6.637, 3.426, 17.754], [5.75, 3.426, 21.499], [1.877, 3.709, 17.454], [4.276, 10.426, 22.889], [9.397, 1.477, 16.587], [7.286, 8.673, 19.7], [5.421, 1.676, 23.311], [7.91, 1.957, 15.4], [0.499, 3.427, 21.501], [0.5, 10.429, 21.5], [6.863, 5.176, 21.785], [9.4, 1.634, 18.695], [1.612, 1.678, 21.789], [8.466, 7.031, 19.174], [9.81, 9.903, 16.89], [6.862, 8.677, 21.785], [3.048, 10.611, 19.186], [5.31, 1.323, 13.596], [7.071, 1.649, 19.699], [3.028, 10.428, 21.305], [4.276, 6.926, 22.888], [5.748, 6.926, 21.498], [3.028, 6.93, 21.304], [4.202, 5.0, 18.979], [5.458, 5.116, 15.908], [0.17, 8.677, 23.312], [3.36, 7.548, 14.196], [1.823, 1.679, 19.676], [8.278, 3.475, 19.057], [9.79, 7.034, 17.49], [7.009, 5.267, 19.592], [0.17, 1.676, 23.312], [2.115, 8.656, 19.587], [5.421, 5.176, 23.31], [4.474, 7.325, 17.822], [3.542, 10.228, 14.926], [0.472, 1.953, 15.544], [1.171, 6.409, 14.392], [2.796, 9.523, 12.071], [4.88, 10.079, 18.496], [7.661, 4.171, 15.251], [-0.64, 8.765, 19.253], [9.282, 3.68, 17.237], [6.072, 8.621, 15.839], [3.349, 2.38, 14.957], [7.374, 0.844, 13.599], [8.108, 8.607, 16.08], [5.202, 0.9, 16.211], [2.211, 9.13, 13.889], [0.252, 5.221, 17.746], [4.506, 9.191, 16.727], [7.108, 3.339, 13.002], [5.195, 2.792, 11.69], [2.398, 3.73, 11.516], [4.178, 1.97, 18.756], [0.392, 5.006, 15.588], [8.17, 9.851, 14.626], [5.69, 7.756, 11.548]]}, "run_times": ["melt and quench of 2 cells with the learned potential PET-MAD, 64 runs (166 atoms): 1,982 to 6,646 s each on 4 vCPUs (AMD EPYC, Intel Xeon).", "r²SCAN relaxation, 126 runs (166 atoms): 110 to 870 s each on 16 vCPUs (AMD EPYC, Intel Xeon).", "HSE06 single point, 4 runs (166 atoms): 451 to 991 s each on 16 vCPUs (AMD EPYC, Intel Xeon)."]}